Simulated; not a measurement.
{"formula": "Ca3SeO6", "space_group": "R-3", "property": "Seebeck coefficient against doping and temperature", "of": {"carriers": "electrons"}, "method": {"name": "Boltzmann equation at a constant relaxation time, on r²SCAN's bands with spin–orbit coupling", "program": "The DFT code and BoltzTraP2 26.3.1", "known_error": "In our only tests with gaps over 1 eV in r²SCAN, on three oxides and TiCoSb, whose gaps reach 2.2 eV, it fell short of all 14 measured coefficients, typically by a third."}, "notes": ["BoltzTraP2 interpolated the bands from 90 k-points that symmetry leaves distinct, and misses further points near the edges by about 2 meV.", "Each mass is that of one parabolic band with as many electrons and the same conductivity or Seebeck coefficient.", "The values without an axis are for grains of all orientations side by side.", "While one sign of carrier conducts, the coefficient depends on how the relaxation time changes with energy, and not on its length. The second set of values has scattering in proportion to the density of states, which in doped crystals missed measurements by more, nearly always falling short, and sometimes had the wrong sign.", "The highest power factor is sought among the dopings of 10¹⁷ to 10²¹ per cm³ that give the coefficient the carriers' own sign, and leave the Fermi level within 0.5 eV of the gap.", "Doping only moves the Fermi level in the static crystal's bands, which is crude at 10²¹ per cm³. Phonon drag and polarons are left out, and whether the crystal can be so doped or so heated isn't calculated.", "The remaining notes are on the crystal's structure and ground state.", "The gap in r²SCAN is typically 20 to 30% too narrow, by our tests."], "structure": {"cell": {"a": 9.181, "c": 10.778}, "sites": [["Ca", "18f", 0.0391, 0.2689, 0.2072], ["Se", "3a", 0, 0, 0], ["Se", "3b", 0, 0, 0.5], ["O", "18f", 0.026, 0.1716, 0.9016], ["O", "18f", 0.0264, 0.1768, 0.4063]], "relaxed_in": "r²SCAN", "starting_structure": "a calculated one from the Alexandria database"}, "values": {"net_doping_per_cm3": [1e+18, 1e+19, 1e+20, 1e+21], "seebeck_coefficient_microvolt_per_K": {"300 K": [-462, -268, -104, -28], "600 K": [-558, -362, -179, -55], "900 K": [-619, -421, -232, -84]}, "seebeck_coefficient_with_scattering_by_density_of_states_microvolt_per_K": {"300 K": [-405, -214, -62, 4], "600 K": [-496, -299, -119, 3], "900 K": [-549, -352, -163, -12]}, "seebeck_coefficient_by_axis_microvolt_per_K": {"a": {"300 K": [-463, -269, -106, -28], "600 K": [-560, -364, -181, -53], "900 K": [-620, -422, -232, -79]}, "c": {"300 K": [-456, -262, -98, -29], "600 K": [-549, -352, -169, -69], "900 K": [-615, -418, -230, -112]}}, "conductivity_over_relaxation_time_1e18_per_ohm_m_s": {"300 K": [0.036, 0.35, 3.3, 22], "600 K": [0.032, 0.32, 3.0, 20], "900 K": [0.028, 0.27, 2.6, 18]}, "conductivity_over_relaxation_time_by_axis_1e18_per_ohm_m_s": {"a": {"300 K": [0.044, 0.43, 4.0, 28], "600 K": [0.039, 0.39, 3.7, 25], "900 K": [0.034, 0.34, 3.3, 22]}, "c": {"300 K": [0.02, 0.2, 1.7, 9.4], "600 K": [0.017, 0.17, 1.5, 9.3], "900 K": [0.014, 0.14, 1.3, 8.9]}}, "fermi_level_above_the_conduction_band_bottom_eV": {"300 K": [-0.07, -0.01, 0.09, 0.34], "600 K": [-0.21, -0.08, 0.06, 0.32], "900 K": [-0.37, -0.19, 0.01, 0.29]}, "conductivity_mass_in_electron_masses": {"300 K": [0.79, 0.79, 0.86, 1.3], "600 K": [0.88, 0.89, 0.94, 1.4], "900 K": [1.0, 1.0, 1.1, 1.6]}, "seebeck_mass_in_electron_masses": {"300 K": [0.78, 0.78, 0.82, 0.94], "600 K": [0.83, 0.83, 0.86, 0.94], "900 K": [0.88, 0.88, 0.9, 0.99]}, "highest_power_factor_over_relaxation_time_1e10_W_per_m_K2_s": {"300 K": 3.7, "600 K": 10, "900 K": 16}, "doping_at_that_power_factor_per_cm3": {"300 K": 6e+19, "600 K": 2e+20, "900 K": 3e+20}, "seebeck_coefficient_at_that_power_factor_microvolt_per_K": {"300 K": -134, "600 K": -138, "900 K": -152}, "gap_of_these_bands_eV": 2.99}, "ground_state": {"method": "r²SCAN", "program": "dft", "energy_above_hull_meV_per_atom": 28, "magnetic_order": "none"}, "notes_on_the_results": {"notes": ["The bands have a gap of 2.99 eV, against a gap of 2.99 eV without spin–orbit coupling.", "Within 0.3 eV of their bottom, the conduction bands have minima at Γ (one valley).", "The remaining notes are on the crystal's structure and ground state.", "Another structure of this formula, one built by analogy with a form of Ca₃TeO₆, in space group P2_1/c, lies 18 meV per atom below the crystal."]}, "run_times": {"this_property": ["r²SCAN+SOC single point with band energies, 2 runs (20 atoms, 54 k-points): 19 s (bands at 32 k-points) and 28 s (bands at 98 k-points) on 16 vCPUs (AMD EPYC).", "BoltzTraP2, band interpolation and Boltzmann transport (20 atoms, 14 bands, 90 irreducible k-points): 4 s on 4 vCPUs (AMD EPYC).", "BoltzTraP2, band interpolation and search for valleys (20 atoms, 14 bands, 90 irreducible k-points): 2 s on 4 vCPUs (AMD EPYC).", "Together these used 13 vCPU-minutes."]}}